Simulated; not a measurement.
{"formula": "Sc7In3N2", "space_group": "Cmmm", "property": "Bader charges", "method": {"name": "r²SCAN, with Bader's analysis of the density", "program": "our DFT code", "known_error": "In our tests on over 100 crystals, our DFT code's and VASP's mean charges of an element differed by 0.01 e in the median, and by about 0.3 e at most, in perchlorates, where our DFT code's match a calculation with all the electrons."}, "notes": ["Sites are numbered by element in the order of the structure's list, and are given only where an element's atoms differ by 0.05 e or more.", "A Bader charge is not an oxidation state: in a salt it's usually smaller, and in an alloy it also counts how the atoms share the space.", "Our own script averages the atoms' charges, and gives any maximum of the density on a bond between two like atoms of a non-metal or metalloid to those atoms.", "Electrons between the atoms, as in an electride, count as an atom's unless the density has a maximum there."], "structure": {"cell": {"a": 4.481, "b": 22.636, "c": 4.399}, "sites": [["Sc", "2a", 0, 0, 0], ["Sc", "4i", 0, 0.1975, 0], ["Sc", "4i", 0, 0.3988, 0], ["Sc", "4j", 0, 0.0967, 0.5], ["In", "2c", 0.5, 0, 0.5], ["In", "4j", 0, 0.3047, 0.5], ["N", "4i", 0, 0.0983, 0]], "relaxed_in": "r²SCAN", "starting_structure": "a calculated one from the Alexandria database"}, "values": {"mean_charges_e": {"Sc": 1.45, "In": -2.01, "N": -2.07}, "charges_of_unlike_sites_e": {"Sc1": 1.48, "Sc2": 1.4, "Sc3": 1.47, "Sc4": 1.47, "In1": -2.33, "In2": -1.86}, "mean_basin_volumes_Å3": {"Sc": 12.1, "In": 36.2, "N": 14.7}}, "ground_state": {"method": "r²SCAN", "program": "our DFT code", "energy_above_hull_meV_per_atom": 34, "magnetic_order": "none"}, "run_times": {"this_property": ["Our DFT code, r²SCAN single point with Bader charges (12 atoms, 480 k-points): 17 s on 16 vCPUs (AMD EPYC)."]}}